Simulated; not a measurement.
{"formula": "K3IrF7", "space_group": "Cm", "property": "orbital make-up of the electronic states", "method": {"name": "r²SCAN, with Löwdin's projections of the states", "program": "our DFT code", "known_error": "In our tests on 61 crystals, our DFT code and VASP agreed within 0.05 eV on a centre and 1 point on a share nine times in ten, but another choice of orbitals often changes a share by 10 to 60% of itself, and typically moves a centre by 0.1 eV, or by 0.3 for an early metal's d and 0.7 for a metal's p."}, "notes": ["Our DFT code projects the states on free atoms' orbitals, made orthogonal by Löwdin's method, and our own script averages over energy, so counts and shares are approximate.", "A shell's centre is the mean energy of the middle 80% of its filled states, over all its element's atoms, and its marks are the means around their 10% and 90% points. Its count includes its share of the bonds, so a formally empty shell has one too.", "What a shell has below the lowest energy that is counted, as in the 2s bands of N, O and F, is left out, so its count can be short.", "Energies are from the valence-band top, and states are counted down to −12 eV, or −17 for K 3p. A shell may have gaps between its marks, so its centre is a mean and needn't be a level. Weight in a distant band can pull a mark far out, and the centre too.", "The shares of the highest filled and the lowest empty state are means over any states that are degenerate with them. Those within 0.3 eV can differ, since a flatter band nearby can outweigh that state.", "The rest of the states lies in shells that aren't named, such as most elements' outer s, or in no orbital, as between the atoms. Most metals' empty p shells aren't projected on, so their neighbours' counts and shares take in part of that weight.", "These states are calculated without spin–orbit coupling, which would split Ir 5d.", "The remaining notes are on the crystal's structure and ground state.", "With spin–orbit coupling a gap in r²SCAN is usually too narrow, so it needn't be nearer the real one than the gap without.", "The magnetic orders were compared without spin–orbit coupling, which is strong on Ir, and can change which is lowest.", "r²SCAN can choose the wrong magnetic order, or give one to a crystal that really has none."], "caution": "The crystal's structure or ground state is in some doubt; see the notes after the results.", "structure": {"cell": {"a": 7.219, "b": 7.765, "c": 6.99, "beta": 109.45}, "sites": [["K", "2a", 0, 0, 0], ["K", "4b", 0.0922, 0.2666, 0.5515], ["Ir", "2a", 0.499, 0, 0.0628], ["F", "2a", 0.3845, 0, 0.2873], ["F", "2a", 0.605, 0, 0.8357], ["F", "2a", 0.8997, 0, 0.614], ["F", "4b", 0.1746, 0.3213, 0.2086], ["F", "4b", 0.3197, 0.1741, 0.9111]], "relaxed_in": "r²SCAN", "starting_structure": "a calculated one from the Alexandria database"}, "values": {"filled_shells": {"K 3p": {"electrons_per_atom": 6.0, "centre_eV": -11.96, "lower_mark_eV": -12.2, "upper_mark_eV": -11.8}, "Ir 5d": {"electrons_per_atom": 6.4, "centre_eV": -3.23, "lower_mark_eV": -7.0, "upper_mark_eV": -0.1}, "F 2p": {"electrons_per_atom": 5.6, "centre_eV": -4.03, "lower_mark_eV": -6.4, "upper_mark_eV": -1.5}}, "shares_within_0.3_eV_of_the_valence_band_top_percent": {"Ir 5d": 67, "F 2p": 32, "the rest": 1}, "shares_within_0.3_eV_of_the_conduction_band_bottom_percent": {"Ir 5d": 71, "F 2p": 28, "the rest": 1}, "shares_of_the_highest_filled_state_percent": {"Ir 5d": 65, "F 2p": 34, "the rest": 1}, "shares_of_the_lowest_empty_state_percent": {"Ir 5d": 71, "F 2p": 27, "the rest": 1}, "other_spins_edge_below_the_valence_band_top_eV": 0.27, "other_spins_edge_above_the_conduction_band_bottom_eV": 2.51, "top_and_bottom_have_opposite_spins": false}, "ground_state": {"method": "r²SCAN", "program": "our DFT code", "energy_above_hull_meV_per_atom": 49, "magnetic_order": "ferromagnetic", "kind_of_order_is_decided_in_this_method": false}, "notes_on_the_results": {"notes": ["The highest energy at which K 3p holds most of the states is −11.71 eV, and the next band begins 4.45 eV above that.", "The remaining notes are on the crystal's structure and ground state.", "The crystal's relaxation moved far from the starting structure.", "The magnetic order is undecided, since the lowest states are too close to rank with confidence.", "Without a U, the gap in r²SCAN of a compound with moments on an open d shell can be several times too narrow.", "Spin–orbit coupling takes the ground state's largest spin moment from 0.51 to 0.32 μB."]}, "run_times": {"this_property": ["Our DFT code, r²SCAN single point with density of states (11 atoms, 180 k-points, 1,089-point k-mesh for the density of states, spin-polarised): 2.0 min on 16 vCPUs (Intel Xeon)."]}}